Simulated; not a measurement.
{"material": "amorphous Hf₅₉Zr₃₅Ba₆ oxide", "family": "amorphous high-κ oxides", "design": {"base": "Hf", "second": "Zr", "second_percent": 35, "third": "Ba", "third_percent": 6, "fourth": null, "fourth_percent": 0, "nitrogen": 0}, "nominal_atomic_percent": {"Ba": 2.04, "Hf": 20.07, "O": 65.99, "Zr": 11.9}, "method": "One cell of this glass, which learned potentials quenched from the melt and DFT then relaxed. One cell's values scatter about the glass's. Springs kept the hot anions from pairing. So fast a quench leaves more disorder than a real glass has, and the composition may really crystallise or unmix. VASP then calculated the cells in r²SCAN+rVV10 at one k-point, without spin. A cell counts as relaxed if no force is over 0.15 eV/Å. A learned potential proposes how the ions follow a strain or a field, and directions in which it slides are pinned. That can leave one cell's modulus a fifth too high. The moduli are Voigt's averages, an upper bound. Neighbours are counted within 1.32 times the cation's usual distance to its three nearest anions, and their means are over the cations. The mean bond length averages each kind of bond's median. The formation energy is from the elements' crystals and molecules, whose runs had their own cutoff and k-meshes, with no correction. The electrons' responses are plain r²SCAN's. The spectrum is of independent electrons on a finer mesh, with the empty bands raised by HSE06's shift. Tauc's line is fitted where α is 30,000 to 200,000 per cm, and no gap is given where it ends well below the cells' lowest transitions. The index is at 633 nm, from ε∞ in a finite field, with that spectrum's dispersion.", "check_against_measurements": {"summary": "Against measurements on dense films and bulk glasses of oxides and oxynitrides, this method's mean error, and its root-mean-square error in a change, were: density 1% low and 5% (45 cases); Young's modulus 18% low and 21% (29 cases); index 1% high and 3% (34 cases); dielectric constant κ 3% low and 37% (76 cases); Tauc gap 13% low and 23% (31 cases, and 1 with no value). Over amorphous materials of all sorts, they were 1% high and 2% for 50 bond lengths, and 1% high and 13% for 53 coordination numbers. No formation energy or thermal conductivity was compared.", "properties": {"density": {"bar": "met", "least_change_taken_as_resolved": "12%"}, "Young's modulus": {"bar": "missed, with an error in a change of 21% (23% among films), against a bar of 11% and 64% for predicting no change", "least_change_taken_as_resolved": "26%"}, "refractive index": {"bar": "missed, with an error in a change of 4.1% among films, against a bar of 3.5% and 19% for predicting no change", "least_change_taken_as_resolved": "7%"}, "dielectric constant κ": {"bar": "missed, with an error in a change of 37% (45% among films), against a bar of 15% and 90% for predicting no change", "least_change_taken_as_resolved": "57%"}, "Tauc gap": {"bar": "missed, with an error in a change of 23%, against a bar of 9% and 39% for predicting no change", "least_change_taken_as_resolved": "26%"}, "mean bond length": {"bar": "missed, with an error in a change of 2.7% among films, against a bar of 2% and 22% for predicting no change", "least_change_taken_as_resolved": "4%"}, "mean coordination number": {"bar": "missed, with an error in a change of 13% (15% among films), against a bar of 10% and 69% for predicting no change", "least_change_taken_as_resolved": "17%"}}}, "known_limit": "In the comparison with measurements, five of nine films with much La or Zr had a calculated κ of 1.6 to 1.8 times the measured one, though two of LaLuO₃ had a third too little. So a rise in κ that comes from adding either may not be real.", "atoms_in_the_cell": {"Ba": 2, "Hf": 20, "O": 66, "Zr": 12}, "density_g_per_cm3": 7.697, "youngs_modulus_gpa": 119.441, "mean_coordination": 6.5, "mean_bond_length_angstrom": 2.161, "formation_energy_ev_per_atom": -3.689, "static_dielectric_constant": 21.818, "refractive_index": 2.09, "tauc_gap_ev": 5.303, "bulk_modulus_gpa": 111.239, "shear_modulus_gpa": 45.207, "electronic_dielectric_constant": 4.237, "hse06_gap_between_levels_at_gamma_ev": 5.034, "failures": [], "structure_from_the_learned_potential": {"cubic_cell_side_angstrom": 10.921, "positions_angstrom": {"Ba": [[1.265, 7.245, 2.56], [9.667, 2.238, 3.539]], "Hf": [[2.647, 0.441, 9.194], [8.218, 6.29, 2.804], [5.485, 8.916, 8.581], [6.065, 6.72, 0.196], [8.941, 10.611, 7.747], [3.927, 8.946, 1.304], [6.67, 9.11, 5.251], [5.981, 1.138, 8.07], [10.233, 5.919, 5.226], [10.503, 5.459, 10.85], [2.433, 0.556, 3.267], [5.312, 0.798, 1.097], [4.515, 6.826, 6.244], [10.659, 7.211, 7.87], [6.223, 3.619, 10.643], [10.315, 9.507, 4.975], [2.934, 6.391, 10.0], [9.158, 2.909, 8.321], [7.68, 9.845, 2.379], [1.199, 3.94, 8.042]], "O": [[4.461, 1.092, 2.921], [9.586, 0.98, 9.243], [2.17, 10.51, 7.341], [4.942, 7.175, 1.925], [10.364, 0.162, 6.296], [0.251, 7.866, 5.976], [3.237, 9.529, 3.049], [6.578, 5.74, 4.021], [5.875, 9.723, 1.276], [2.004, 2.1, 1.922], [6.433, 5.315, 9.579], [2.092, 2.02, 10.386], [5.777, 5.229, 6.708], [2.696, 4.1, 6.461], [9.801, 7.256, 3.744], [7.89, 1.501, 7.448], [5.096, 3.56, 4.208], [2.792, 4.269, 9.302], [10.488, 7.445, 0.424], [3.872, 6.11, 8.067], [5.509, 10.681, 6.313], [1.496, 5.176, 0.501], [8.141, 3.155, 10.153], [6.328, 7.741, 7.007], [5.378, 2.489, 6.588], [9.391, 10.279, 3.421], [10.027, 1.852, 1.045], [1.093, 6.481, 9.129], [8.058, 4.251, 7.277], [10.647, 3.894, 9.44], [7.094, 7.776, 9.528], [8.521, 9.44, 6.059], [6.599, 5.026, 1.419], [4.768, 2.791, 0.879], [0.226, 5.355, 6.963], [4.629, 7.9, 10.136], [2.29, 2.045, 7.862], [6.444, 1.277, 10.311], [10.8, 2.634, 7.082], [7.089, 10.213, 8.48], [9.801, 8.947, 8.649], [8.815, 4.746, 4.426], [8.942, 6.729, 6.7], [1.396, 10.277, 4.85], [7.334, 1.005, 1.817], [4.317, 5.275, 0.181], [7.365, 2.292, 4.687], [7.393, 8.22, 3.613], [2.51, 7.794, 0.498], [0.977, 10.616, 2.186], [3.423, 0.832, 5.219], [7.762, 7.52, 1.149], [5.178, 2.862, 9.05], [9.254, 6.33, 9.284], [4.737, 8.424, 4.989], [1.121, 10.513, 10.024], [8.752, 10.065, 0.511], [3.111, 4.459, 2.533], [0.845, 5.106, 4.199], [1.416, 2.199, 4.518], [9.468, 5.199, 1.592], [4.57, 10.746, 8.832], [3.613, 10.806, 0.402], [3.709, 5.904, 4.616], [6.585, 10.642, 3.975], [3.85, 8.506, 7.351]], "Zr": [[4.295, 4.052, 7.724], [2.477, 4.072, 4.424], [8.982, 8.299, 10.477], [6.934, 4.104, 5.305], [3.389, 9.815, 5.812], [1.269, 1.157, 6.3], [0.804, 0.845, 0.635], [2.832, 3.552, 0.608], [4.945, 5.296, 2.829], [8.45, 1.171, 0.061], [5.501, 1.404, 4.683], [7.496, 6.185, 7.982]]}}, "structure_relaxed_by_dft": {"cubic_cell_side_angstrom": 10.895, "positions_angstrom": {"Ba": [[1.259, 7.184, 2.56], [9.664, 2.304, 3.51]], "Hf": [[2.643, 0.432, 9.149], [8.183, 6.288, 2.832], [5.459, 8.89, 8.548], [6.055, 6.724, 0.187], [8.927, 10.574, 7.723], [3.92, 8.928, 1.339], [6.643, 9.098, 5.247], [5.979, 1.132, 8.06], [10.226, 5.917, 5.233], [10.468, 5.437, 10.836], [2.417, 0.565, 3.238], [5.3, 0.797, 1.068], [4.483, 6.797, 6.23], [10.65, 7.206, 7.868], [6.226, 3.631, 10.64], [10.28, 9.462, 4.943], [2.932, 6.387, 9.99], [9.144, 2.901, 8.304], [7.658, 9.825, 2.377], [1.209, 3.919, 8.027]], "O": [[4.444, 1.083, 2.893], [9.569, 0.979, 9.222], [2.181, 10.476, 7.298], [4.95, 7.171, 1.928], [10.347, 0.136, 6.295], [0.277, 7.842, 5.979], [3.249, 9.501, 3.11], [6.532, 5.708, 4.0], [5.864, 9.696, 1.261], [1.981, 2.082, 1.89], [6.398, 5.304, 9.55], [2.08, 2.0, 10.333], [5.753, 5.217, 6.692], [2.699, 4.143, 6.466], [9.789, 7.28, 3.77], [7.882, 1.495, 7.427], [5.019, 3.542, 4.209], [2.798, 4.261, 9.302], [10.474, 7.422, 0.436], [3.881, 6.111, 8.08], [5.495, 10.647, 6.297], [1.483, 5.162, 0.502], [8.129, 3.162, 10.132], [6.304, 7.712, 6.981], [5.385, 2.49, 6.576], [9.361, 10.281, 3.41], [10.007, 1.862, 1.039], [1.1, 6.487, 9.133], [8.041, 4.242, 7.257], [10.629, 3.891, 9.418], [7.074, 7.764, 9.502], [8.501, 9.411, 6.035], [6.597, 5.016, 1.408], [4.758, 2.788, 0.878], [0.223, 5.347, 6.978], [4.61, 7.887, 10.118], [2.315, 2.048, 7.813], [6.442, 1.257, 10.272], [10.781, 2.625, 7.066], [7.067, 10.176, 8.444], [9.777, 8.931, 8.64], [8.781, 4.769, 4.439], [8.929, 6.728, 6.701], [1.362, 10.262, 4.815], [7.301, 1.01, 1.808], [4.313, 5.274, 0.224], [7.334, 2.297, 4.638], [7.385, 8.193, 3.61], [2.514, 7.776, 0.529], [0.986, 10.563, 2.153], [3.409, 0.831, 5.193], [7.749, 7.499, 1.149], [5.175, 2.847, 9.048], [9.234, 6.317, 9.281], [4.742, 8.38, 4.972], [1.122, 10.464, 9.965], [8.744, 10.046, 0.522], [3.071, 4.449, 2.514], [0.836, 5.058, 4.217], [1.423, 2.189, 4.486], [9.454, 5.193, 1.626], [4.566, 10.716, 8.819], [3.592, 10.77, 0.41], [3.676, 5.904, 4.571], [6.555, 10.615, 3.954], [3.828, 8.486, 7.309]], "Zr": [[4.304, 4.041, 7.727], [2.504, 4.051, 4.426], [8.969, 8.278, 10.466], [6.905, 4.089, 5.297], [3.368, 9.775, 5.736], [1.266, 1.141, 6.271], [0.791, 0.823, 0.605], [2.815, 3.544, 0.594], [4.908, 5.278, 2.782], [8.433, 1.164, 0.063], [5.468, 1.403, 4.662], [7.482, 6.177, 7.961]]}}, "run_times": ["melt and quench on the learned potential PET-MAD-S 1.6 (with VASP's single points, to correct its pressure), 6 runs (100 atoms): 5,868 to 10,752 s each on 4 vCPUs (AMD EPYC).", "r²SCAN+rVV10 relaxation in VASP, 6 runs (100 atoms): 327 to 1,220 s each on 16 vCPUs (AMD EPYC, Intel Xeon).", "r²SCAN response to a field in VASP, 4 runs (100 atoms): 2,246 to 3,291 s each on 16 vCPUs (AMD EPYC).", "r²SCAN+rVV10 force constants in VASP, 4 runs (100 atoms): 708 to 1,133 s each on 16 vCPUs (AMD EPYC).", "r²SCAN+rVV10 elastic constants in VASP, 6 runs (100 atoms): 1,018 to 1,531 s each on 16 vCPUs (AMD EPYC, Intel Xeon).", "HSE06 levels in VASP, 4 runs (100 atoms): 276 to 477 s each on 16 vCPUs (AMD EPYC).", "r²SCAN optical spectrum in VASP, 4 runs (100 atoms): 718 to 1,549 s each on 16 vCPUs (AMD EPYC, Intel Xeon)."]}